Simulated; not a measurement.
{"property": "hyperfine couplings of a paramagnetic defect, as ESR and ENDOR would see them", "host": "anatase TiO₂", "formula": "TiO2", "defect": "Al on a site of Ti next to N on a site of O", "symbol": "Al_Ti–N_O", "charge": 1, "spin_S": "1/2", "method": "Every coupling is calculated by DFT, and not measured, in the plane-wave PAW program VASP 6.6.1 (a patched build), with the tensors as in Szász, Hornos, Marsman and Gali (Phys. Rev. B 88, 075202). Each is under its method's name: the screened hybrid HSE06; DD-PBE0, an unscreened hybrid with a share of 1/ε∞ = 0.166 of exact exchange (with ε∞ from r²SCAN in our DFT code); the meta-GGA r²SCAN; or the GGA PBEsol. With less exact exchange a trapped carrier tends to spread further. The cell has 162 sites, on r²SCAN's lattice from our DFT code, with the Γ point alone, a cutoff of 400 eV and the PAW files Al_GW, N, O and Ti_sv. The starting structure and the spin came from an earlier search over sites, shapes and spins, in r²SCAN and HSE06 in our DFT code. HSE06 relaxed it at that spin, aiming at forces under 0.05 eV/Å. Each method was then made self-consistent at that one structure and spin, from HSE06's orbitals. The contact term includes VASP's perturbative term for the core's polarisation at N, O and Ti, which VASP finds with a GGA's potential in every method. It leaves out the frozen core's polarisation at Al. The calculation is scalar-relativistic, with no spin–orbit coupling, and so has no g shift and no orbital term. It has no vibrations either. Nuclear spins, moments and abundances are from EasySpin's table, after Stone (IAEA INDC(NDS)-0658 and 0650).", "lab_check": "For nuclei other than transition-metal guests' own, the method passed its check against 73 measured couplings of 45 centres: HSE06's median error in a coupling's size was 7%, with 65 within 30%. DD-PBE0's was 7%, r²SCAN's 10% and PBEsol's 19%. HSE06's median error in 16 measured quadrupole couplings' sizes was 8%, and 58 of 71 centres had the point group of their source's model. Signs weren't checked, and many of the measured values were read from abstracts or from others' tables. Another 8 measured centres have no finished calculation.", "known_error": "In tests in HSE06 on a few centres, the largest coupling of the atom with the most spin changed by up to 7% in a cell twice as large (5 centres, in SiC, AlN, Si₃N₄ and HfO₂), by up to 3% with a higher cutoff and finer grids (9 centres), and by under 1% when relaxed further (10). In the first two of those tests, weaker couplings changed by up to 11% and 6%. All of those were at the Γ point. For five more centres in smaller cells of InGaZnO₄, In₂O₃ and ZnO, three of them at a mean-value point, the higher cutoff and finer grids changed none by over 4%. In narrower gaps the spin reaches further, and the errors are larger: for Se⁺ in Si, in PBEsol, 512 sites on a mesh changed the nearest Si's coupling by about 20%, and a weaker one by over a factor of two. Each PAW file was tested on a few small radicals or free ions, against all-electron X2C in PySCF in the same functional, with the coupling's operator by our own code. Each isotope below has VASP's error in a for the worst test with s-like spin, and for the worst with pure p or d spin, whose a comes from polarisation alone, where there was such a test. Those errors are percentages of the all-electron HSE06 value, and a positive one lies on the side away from zero. With p or d spin, much of r²SCAN's and PBEsol's difference from HSE06 in a is this error in the core's treatment, so b and the atoms' spins compare the functionals more fairly. The field gradients weren't tested in that way. Quadrupole couplings of B, Zn, Ga, Ge and In may be somewhat off. Searching 61 defects again, with three times the random moves, found a lower state at 7 of their 183 stable charges (4%).", "definitions": "Couplings are for H = S·A·I, with the state's whole spin S, and include the sign of the isotope's magnetic moment. The isotropic part a is the contact term. The axial part b is half of the dipolar principal value of largest size, so an axial tensor has a + 2b along its axis and a − b across it. At g = 2, 28.0 MHz splits a line by 1 mT. Vzz is the electric field gradient's principal value of largest size, and η is |Vxx − Vyy|/|Vzz|. In the methods other than HSE06, b and Vzz are from the principal values whose axes lie nearest to HSE06's. An atom's spin is the net spin, in electrons, of all the space that is nearer to it than to any other atom, so a vacancy's is shared among its neighbours. The parts by angular momentum are those within its PAW sphere, which misses much of a diffuse orbital and can take in some of a neighbour's. Places are in Å from the defect's middle. They and the axes are in the Cartesian frame of the primitive cell below. A small v is a vacancy.", "notes": ["The quadrupole coupling of Al may be somewhat too small, through its PAW file."], "structure_in_HSE06": {"in_words": "One Al lies 0.47 Å from a 6-fold site of Ti, with 4 O at 1.77 to 1.89 Å and 1 N at 1.88 Å. One N lies between the sites, with 1 O at 1.33 Å, 1 Al at 1.88 Å and 1 Ti at 1.95 Å. A 3-fold site of O is empty, 2.35 Å from the Al and 1.33 Å from the N. Those two atoms are 1.88 Å apart.", "atoms_as_element_x_y_z_spin": ["Al 0.00 1.13 0.74 0.00", "N 0.00 -0.02 -0.75 0.64", "O 0.00 0.69 -1.88 0.29", "O 0.00 2.70 -0.08 0.00", "O 0.00 0.85 2.51 0.00", "O 1.86 0.88 0.92 0.01", "O -1.86 0.88 0.92 0.01", "Ti -0.01 -1.31 -2.21 0.01", "Ti 0.00 -3.30 0.50 0.00", "O -0.01 -2.99 -1.38 0.00"]}, "spin_on_all_atoms_by_element": {"HSE06": {"Al": 0.0, "N": 0.64, "O": 0.34, "Ti": 0.01}, "DD-PBE0": {"Al": 0.0, "N": 0.62, "O": 0.35, "Ti": 0.03}, "r²SCAN": {"Al": 0.0, "N": 0.63, "O": 0.35, "Ti": 0.03}, "PBEsol": {"Al": 0.0, "N": 0.56, "O": 0.37, "Ti": 0.07}}, "isotopes": {"¹⁴N": {"I": "1", "γ/2π_MHz/T": 3.078, "Q_barn": 0.02044, "natural_abundance_percent": 99.632, "tests_on_radicals": {"with s-like spin": {"all_electron_a_in_HSE06_MHz": 127, "VASP's_error_percent": {"HSE06": 2, "r²SCAN": 13, "PBEsol": 5}}, "with pure p spin": {"all_electron_a_in_HSE06_MHz": 26.2, "VASP's_error_percent": {"HSE06": 6, "r²SCAN": 67, "PBEsol": 22}}, "VASP's_error_in_b_in_HSE06_percent": 3}}, "²⁷Al": {"I": "5/2", "γ/2π_MHz/T": 11.103, "Q_barn": 0.1466, "natural_abundance_percent": 100.0, "tests_on_radicals": {"with s-like spin": {"all_electron_a_in_HSE06_MHz": 640, "VASP's_error_percent": {"HSE06": -1, "r²SCAN": -5, "PBEsol": 0}}, "with pure p spin": {"all_electron_a_in_HSE06_MHz": -118, "VASP's_error_percent": {"HSE06": 4, "r²SCAN": 11, "PBEsol": -4}}, "VASP's_error_in_b_in_HSE06_percent": 0}}, "¹⁷O": {"I": "5/2", "γ/2π_MHz/T": -5.774, "Q_barn": -0.0256, "natural_abundance_percent": 0.038, "tests_on_radicals": {"with s-like spin": {"all_electron_a_in_HSE06_MHz": -275, "VASP's_error_percent": {"HSE06": 3, "r²SCAN": 15, "PBEsol": 6}}, "with pure p spin": {"all_electron_a_in_HSE06_MHz": -58.8, "VASP's_error_percent": {"HSE06": 5, "r²SCAN": 69, "PBEsol": 19}}, "VASP's_error_in_b_in_HSE06_percent": 2}}, "⁴⁷Ti": {"I": "5/2", "γ/2π_MHz/T": -2.404, "Q_barn": 0.302, "natural_abundance_percent": 7.44, "tests_on_radicals": {"with pure d spin": {"all_electron_a_in_HSE06_MHz": 54.8, "VASP's_error_percent": {"HSE06": 21, "r²SCAN": -7}}, "with s-like spin": {"all_electron_a_in_HSE06_MHz": -40.1, "VASP's_error_percent": {"HSE06": -18, "r²SCAN": 28, "PBEsol": -20}}, "VASP's_error_in_b_in_HSE06_percent": 6}}}, "about_the_shells": "No symmetry was imposed on the runs. The approximate point group has those of the crystal's operations that keep the nearby atoms within 0.07 Å (0.2 Å in a flexible network, if its bonds match), and the main spins and their couplings within 15%, in HSE06 or on a mesh if one was run. Spins and tensors are averaged over it, since the supercell and its k-point often have less symmetry than the defect. Where they split like nuclei by more than that, the group found is too low. A shell is the nuclei of one element that lie about as far from the defect's middle and whose principal values match within about 5% of the largest, by symmetry or by chance. Its values are their mean, and its place, neighbours and axis are those of one of them. Only the defect's own atoms, those with the most spin and the most strongly coupled are given, and none that lies nearly as close to the defect's image in the next cell. The values are for one frozen structure, whose spin can be gathered on fewer atoms than ESR finds. A real centre that hops or tunnels between like distortions shows their average, and one on another of the host's sites may differ.", "approximate_point_group": "Cs", "shells": [{"nucleus": "¹⁴N", "count": 1, "role": "the defect's own and the one with the most spin in HSE06", "place_Å": "0.00 -0.02 -0.75", "neighbours": "1 O at 1.33 Å, 1 Al at 1.88 Å and 1 Ti at 1.95 Å", "spin_on_each_atom": {"HSE06": 0.644, "DD-PBE0": 0.622, "r²SCAN": 0.63, "PBEsol": 0.56}, "spin_in_its_sphere_in_HSE06": {"s": 0.017, "p": 0.432}, "isotropic_a_MHz": {"HSE06": 26.0, "DD-PBE0": 21.5, "r²SCAN": 43.8, "PBEsol": 13.6}, "core's_part_of_a_in_HSE06_MHz": -34.4, "axial_b_MHz": {"HSE06": 34.1, "DD-PBE0": 33.0, "r²SCAN": 34.2, "PBEsol": 29.1}, "principal_values_in_HSE06_MHz": [94.3, -9.67, -6.53], "axis_of_b_in_HSE06": "1.00 0.00 0.00", "quadrupole_coupling_eQVzz/h_MHz": {"HSE06": -4.91, "DD-PBE0": -4.88, "r²SCAN": -5.07, "PBEsol": -4.8}, "η_in_HSE06": 0.81}, {"nucleus": "²⁷Al", "count": 1, "role": "the defect's own", "place_Å": "0.00 1.13 0.74", "from_the_nearest_atom_with_the_most_spin_Å": 1.88, "neighbours": "4 O at 1.77 to 1.89 Å and 1 N at 1.88 Å", "spin_on_each_atom": {"HSE06": -0.002, "DD-PBE0": -0.001, "r²SCAN": -0.003, "PBEsol": -0.001}, "spin_in_its_sphere_in_HSE06": {"s": -0.003, "p": -0.003, "d": 0.001}, "isotropic_a_MHz": {"HSE06": -23.1, "DD-PBE0": -21.7, "r²SCAN": -25.0, "PBEsol": -19.6}, "axial_b_MHz": {"HSE06": 0.78, "DD-PBE0": 0.79, "r²SCAN": 0.67, "PBEsol": 0.77}, "principal_values_in_HSE06_MHz": [-24.3, -23.5, -21.6], "axis_of_b_in_HSE06": "0.00 0.35 0.94", "quadrupole_coupling_eQVzz/h_MHz": {"HSE06": -8.05, "DD-PBE0": -7.98, "r²SCAN": -7.73, "PBEsol": -7.81}, "η_in_HSE06": 0.06}, {"nucleus": "¹⁷O", "count": 1, "place_Å": "0.00 0.69 -1.88", "from_the_nearest_atom_with_the_most_spin_Å": 1.33, "neighbours": "1 N at 1.33 Å and 2 Ti at 2.02 to 2.16 Å", "spin_on_each_atom": {"HSE06": 0.292, "DD-PBE0": 0.296, "r²SCAN": 0.286, "PBEsol": 0.297}, "spin_in_its_sphere_in_HSE06": {"s": 0.006, "p": 0.242}, "isotropic_a_MHz": {"HSE06": -32.3, "DD-PBE0": -25.8, "r²SCAN": -45.1, "PBEsol": -13.2}, "core's_part_of_a_in_HSE06_MHz": 44.3, "axial_b_MHz": {"HSE06": -52.8, "DD-PBE0": -52.8, "r²SCAN": -51.0, "PBEsol": -51.0}, "principal_values_in_HSE06_MHz": [-138, 23.1, 17.8], "axis_of_b_in_HSE06": "1.00 0.00 0.00", "quadrupole_coupling_eQVzz/h_MHz": {"HSE06": -9.8, "DD-PBE0": -9.63, "r²SCAN": -9.83, "PBEsol": -9.02}, "η_in_HSE06": 0.14}, {"nucleus": "¹⁷O", "count": 2, "place_Å": "-1.86 0.88 0.92", "from_the_nearest_atom_with_the_most_spin_Å": 2.66, "neighbours": "1 Al at 1.89 Å and 2 Ti at 1.90 to 1.96 Å", "spin_on_each_atom": {"HSE06": 0.012, "DD-PBE0": 0.013, "r²SCAN": 0.014, "PBEsol": 0.014}, "spin_in_its_sphere_in_HSE06": {"s": 0.001, "p": 0.008}, "isotropic_a_MHz": {"HSE06": -10.1, "DD-PBE0": -10.1, "r²SCAN": -11.3, "PBEsol": -9.92}, "core's_part_of_a_in_HSE06_MHz": 1.28, "axial_b_MHz": {"HSE06": -2.02, "DD-PBE0": -2.04, "r²SCAN": -2.25, "PBEsol": -2.15}, "principal_values_in_HSE06_MHz": [-14.2, -8.17, -8.03], "axis_of_b_in_HSE06": "-0.59 0.44 0.68", "quadrupole_coupling_eQVzz/h_MHz": {"HSE06": -1.13, "DD-PBE0": -1.06, "r²SCAN": -0.9, "PBEsol": -0.9}, "η_in_HSE06": 0.52}, {"nucleus": "⁴⁷Ti", "count": 1, "place_Å": "-0.01 -1.31 -2.21", "from_the_nearest_atom_with_the_most_spin_Å": 1.95, "neighbours": "5 O at 1.87 to 2.02 Å and 1 N at 1.95 Å", "spin_on_each_atom": {"HSE06": 0.005, "DD-PBE0": 0.013, "r²SCAN": 0.011, "PBEsol": 0.034}, "spin_in_its_sphere_in_HSE06": {"s": -0.001, "p": -0.002, "d": 0.002}, "isotropic_a_MHz": {"HSE06": 4.83, "DD-PBE0": 4.79, "r²SCAN": 5.87, "PBEsol": 5.0}, "core's_part_of_a_in_HSE06_MHz": 0.04, "axial_b_MHz": {"HSE06": 0.67, "DD-PBE0": 0.73, "r²SCAN": 0.73, "PBEsol": 1.0}, "principal_values_in_HSE06_MHz": [6.17, 4.56, 3.78], "axis_of_b_in_HSE06": "0.00 0.83 -0.55", "quadrupole_coupling_eQVzz/h_MHz": {"HSE06": 32.2, "DD-PBE0": 31.8, "r²SCAN": 30.9, "PBEsol": 31.3}, "η_in_HSE06": 0.68}, {"nucleus": "¹⁷O", "count": 2, "place_Å": "-1.88 2.68 -2.40", "from_the_nearest_atom_with_the_most_spin_Å": 3.68, "neighbours": "3 Ti at 1.92 to 1.99 Å", "spin_on_each_atom": {"HSE06": 0.006, "DD-PBE0": 0.006, "r²SCAN": 0.007, "PBEsol": 0.009}, "spin_in_its_sphere_in_HSE06": {"p": 0.004}, "isotropic_a_MHz": {"HSE06": -2.11, "DD-PBE0": -2.18, "r²SCAN": -2.74, "PBEsol": -2.36}, "core's_part_of_a_in_HSE06_MHz": 0.69, "axial_b_MHz": {"HSE06": -1.06, "DD-PBE0": -1.14, "r²SCAN": -1.18, "PBEsol": -1.37}, "principal_values_in_HSE06_MHz": [-4.24, -1.06, -1.03], "axis_of_b_in_HSE06": "-0.45 0.87 -0.22", "quadrupole_coupling_eQVzz/h_MHz": {"HSE06": -1.21, "DD-PBE0": -1.11, "r²SCAN": -0.95, "PBEsol": -0.83}, "η_in_HSE06": 0.78}, {"nucleus": "⁴⁷Ti", "count": 1, "place_Å": "0.00 2.84 -2.02", "from_the_nearest_atom_with_the_most_spin_Å": 3.13, "neighbours": "6 O at 1.82 to 2.16 Å", "spin_on_each_atom": {"HSE06": 0.001, "DD-PBE0": 0.002, "r²SCAN": 0.003, "PBEsol": 0.008}, "spin_in_its_sphere_in_HSE06": {"p": -0.001, "d": 0.001}, "isotropic_a_MHz": {"HSE06": 1.14, "DD-PBE0": 1.13, "r²SCAN": 1.62, "PBEsol": 1.29}, "core's_part_of_a_in_HSE06_MHz": 0.03, "axial_b_MHz": {"HSE06": 0.11, "DD-PBE0": 0.13, "r²SCAN": 0.14, "PBEsol": 0.22}, "principal_values_in_HSE06_MHz": [1.36, 1.08, 0.98], "axis_of_b_in_HSE06": "0.00 0.49 0.87", "quadrupole_coupling_eQVzz/h_MHz": {"HSE06": 29.2, "DD-PBE0": 28.9, "r²SCAN": 29.0, "PBEsol": 27.7}, "η_in_HSE06": 0.3}, {"nucleus": "⁴⁷Ti", "count": 2, "place_Å": "1.94 -1.13 -4.42", "from_the_nearest_atom_with_the_most_spin_Å": 4.3, "neighbours": "6 O at 1.91 to 1.97 Å", "spin_on_each_atom": {"HSE06": 0.0, "DD-PBE0": 0.001, "r²SCAN": 0.001, "PBEsol": 0.001}, "isotropic_a_MHz": {"HSE06": -0.9, "DD-PBE0": -1.0, "r²SCAN": -1.17, "PBEsol": -1.29}, "core's_part_of_a_in_HSE06_MHz": 0.01, "axial_b_MHz": {"HSE06": -0.12, "DD-PBE0": -0.13, "r²SCAN": -0.14, "PBEsol": -0.17}, "principal_values_in_HSE06_MHz": [-1.14, -0.82, -0.73], "axis_of_b_in_HSE06": "-0.41 0.09 0.91", "quadrupole_coupling_eQVzz/h_MHz": {"HSE06": 11.0, "DD-PBE0": 11.1, "r²SCAN": 11.0, "PBEsol": 11.1}, "η_in_HSE06": 0.45}], "agreement_between_methods": {"about": "Each is against HSE06. The overlap is 1 − Σ|s − s′|/Σ(|s| + |s′|) over all atoms, and is 1 where their spins are the same. The counts and the mean are over the shells above that have a principal value of 5 MHz or more in HSE06, and the mean is of the changes' sizes, in the principal value whose axis lies nearest to that of HSE06's largest.", "DD-PBE0": {"overlap_of_the_atoms'_spins": 0.98, "shells_with_the_same_sign_of_a": "5 of 5", "same_strongest_shell": true, "mean_change_in_the_largest_principal_value_percent": 4}, "r²SCAN": {"overlap_of_the_atoms'_spins": 0.98, "shells_with_the_same_sign_of_a": "5 of 5", "same_strongest_shell": true, "mean_change_in_the_largest_principal_value_percent": 13}, "PBEsol": {"overlap_of_the_atoms'_spins": 0.92, "shells_with_the_same_sign_of_a": "5 of 5", "same_strongest_shell": true, "mean_change_in_the_largest_principal_value_percent": 14}}, "host_crystal": {"space_group": "I4_1/amd", "primitive_cell_Å": ["-3.7775 0.0000 0.0000", "0.0000 -3.7775 0.0000", "1.8888 1.8888 4.7904"], "supercell_matrix": [[2, -1, 2], [1, -2, -2], [4, 1, 1]], "nearest_image_Å": 12.8}, "run_times": ["a rough start in PBEsol or PBEsol+U, an HSE06 relaxation, and the couplings in HSE06 and then in the three other methods, in VASP (162 atoms): 20,774 s on 16 vCPUs (AMD EPYC)."]}